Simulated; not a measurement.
{"formula": "Rb3VO(CO3)(O2)2", "space_group": "Cm", "property": "piezoelectric response", "method": {"name": "r²SCAN, from the Berry phases and stresses of strained cells, the Born charges and the vibrations at Γ, at 0 K", "program": "dft", "known_error": "In our tests of r²SCAN on three crystals like wurtzite, d₃₃ was 2 to 20% from the measured one, and a soft crystal's coefficients, or those whose electrons' and atoms' parts largely cancel, can be much further off."}, "notes": ["The coefficients are the independent ones of one domain, in Voigt's notation, with x along a and y in the plane of a and b. e is for a held strain, and d for a free crystal. Both change sign in the inverted crystal.", "The remaining notes are on the crystal's structure and ground state.", "In a chromate or an alkali metal's vanadate, the gap in r²SCAN can be too wide, as four were by 15 to 23% in our tests."], "caution": "Some of these results are doubtful; see the notes after them.", "values": {"largest_longitudinal_e_C_per_m2": 0.24, "largest_longitudinal_d_pC_per_N": 9.4, "largest_shear_d_pC_per_N": 19.1, "size_of_hydrostatic_d_pC_per_N": 1.0, "largest_longitudinal_g_mV_m_per_N": 164, "largest_thickness_coupling_k2_percent": 1.7, "largest_shear_thickness_coupling_k2_percent": null, "largest_clamped_film_e31f_C_per_m2": 0.26, "largest_harvesting_figure_GPa": 1.2, "e_C_per_m2": {"e11": 0.01, "e12": -0.12, "e13": 0.13, "e15": 0.12, "e24": -0.06, "e26": -0.12, "e31": 0.06, "e32": -0.08, "e33": 0.1, "e35": 0.06}, "d_pC_per_N": {"d11": -0.5, "d12": -5.4, "d13": 5.5, "d15": 8.8, "d24": -4.4, "d26": -18.6, "d31": 1.6, "d32": -4.1, "d33": 3.5, "d35": 3.8}, "elastic_constants_GPa": {"C11": 39.1, "C12": 17.6, "C13": 19.5, "C22": 47.8, "C23": 25.7, "C33": 50.5, "C44": 16.0, "C55": 14.5, "C66": 6.7, "C15": 1.3, "C25": 0.3, "C35": -0.1, "C46": -0.6}}, "structure": {"cell": {"a": 9.122, "b": 9.632, "c": 5.845, "beta": 122.93}, "sites": [["Rb", "2a", 0, 0, 0], ["Rb", "4b", 0.0328, 0.282, 0.5473], ["V", "2a", 0.4025, 0, 0.9114], ["C", "2a", 0.7346, 0, 0.252], ["O", "2a", 0.2982, 0, 0.581], ["O", "2a", 0.6387, 0, 0.3513], ["O", "2a", 0.6465, 0, 0.9827], ["O", "2a", 0.8986, 0, 0.3937], ["O", "4b", 0.2925, 0.1334, -0.0013], ["O", "4b", 0.4251, 0.199, 0.9722]], "relaxed_in": "r²SCAN", "starting_structure": "a calculated one from the Open Quantum Materials Database"}, "ground_state": {"method": "r²SCAN", "program": "dft", "energy_above_hull_meV_per_atom": 51, "magnetic_order": "none"}, "notes_on_the_results": {"notes": ["The longitudinal e is largest in size along (x, y, z) = (0.64, 0.00, 0.77), at +0.24 C/m². Of that, −0.19 comes from the electrons with the atoms held, and +0.43 from the atoms' shifts.", "A plate's most nearly longitudinal thickness vibration has a coupling k² of up to 1.7%, with the plate's normal along (x, y, z) = (0.67, 0.00, 0.74). Along it, the static permittivity with the cell held is 7.6, and the stiffness against stretching is 48 GPa. A shear thickness vibration's k² is too unsure to count as a result, since a small error in the forces would change it by more than a quarter.", "In a film that its substrate holds in the plane, the transverse coefficient e₃₁,f, which is the charge on its faces for a stretch in the plane, is up to 0.26 C/m² in size, with the film's normal along (x, y, z) = (0.75, 0.00, 0.66). With that normal, e₃₁,f is −0.26 C/m² for a stretch along (x, y, z) = (0.00, 1.00, 0.00), against −0.11 for one across that. Of the −0.26, +0.15 comes from the electrons with the atoms held, and −0.41 from the atoms' shifts, to which the vibration at 80 cm⁻¹ (56% Rb and 32% O, by kinetic energy) gives −0.24. The harvesting figure e₃₁,f²/ε is up to 1.2 GPa, with the normal along (x, y, z) = (0.45, 0.87, 0.20), where the film's relative permittivity is 6.2.", "In size, the largest longitudinal d is 9.4 pC/N, along (x, y, z) = (0.56, 0.82, 0.06). The largest voltage coefficient g of a plate with electrodes on its faces, which is d over the free crystal's permittivity, both along its normal, is 164 mV m/N, along (x, y, z) = (0.55, 0.84, 0.04). The largest shear coefficient of any cut is 19.1 pC/N in size, with the field along b, and the shear in a plane that contains the field. The hydrostatic coefficient, which is the polarisation that an equal pressure on all sides gives, is 1.0 pC/N in size.", "Those oversensitive figures came out as follows: the shear k² 4.4%."]}, "run_times": {"this_property": ["r²SCAN DFPT Γ-point phonons, permittivity and Born charges with their ground state (13 atoms, 75 k-points, further k-points of its own for the field's response): 34 s on 16 vCPUs (AMD EPYC).", "r²SCAN single point with Berry-phase polarisation, 9 runs (13 atoms, 80 k-points): 14 to 37 s each on 4 vCPUs, summing to 3.5 min.", "Together these used 23 vCPU-minutes."]}}